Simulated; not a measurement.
{"formula": "Sr3Pd2Au", "space_group": "Cmmm", "property": "plasma frequency and Fermi velocity", "method": {"name": "r²SCAN", "program": "The DFT code and BoltzTraP2 26.3.1", "known_error": "In our tests on 28 metals, its plasma frequencies missed the measured ones by 13% in the median and were mostly too high, most of all in the magnets Fe and FeSn, at 1.7 and 2.6 times the measured."}, "notes": ["BoltzTraP2 interpolated the bands from 564 irreducible k-points. The sums over the Fermi surface are at 300 K, without spin–orbit coupling. The plasma frequency is Drude's, unscreened. All electrons are taken to have one mean free path λ, which isn't calculated. Correlations that make electrons heavier are left out."], "values": {"plasma_frequency_eV": 4.36, "rms_fermi_velocity_1e5_m_per_s": 7.28, "resistivity_times_mean_free_path_1e-16_ohm_m2": 20.5, "lowest_plasma_frequency_eV": 4.16, "highest_plasma_frequency_eV": 4.46, "resistivity_times_mean_free_path_along_best_axis_1e-16_ohm_m2": 17.8, "resistivity_times_mean_free_path_along_worst_axis_1e-16_ohm_m2": 24.2}, "structure": {"cell": {"a": 5.301, "b": 15.796, "c": 3.753}, "sites": [["Sr", "2a", 0, 0, 0], ["Sr", "4i", 0, 0.3298, 0], ["Pd", "4j", 0, 0.1661, 0.5], ["Au", "2c", 0.5, 0, 0.5]], "relaxed_in": "r²SCAN", "starting_structure": "a calculated one from the Alexandria database"}, "ground_state": {"method": "r²SCAN", "program": "dft", "energy_above_hull_meV_per_atom": 64, "magnetic_order": "none"}, "notes_on_the_results": {"notes": ["The plasma frequency is 4.46 eV along c, 4.45 along a and 4.16 along b, with a root mean square of 4.36. On their own k-mesh, these sums have 0.36 states per eV and atom at the Fermi level.", "The resistivity times λ is 17.8 × 10⁻¹⁶ Ω m² along c, 20.5 along a and 24.2 along b, with a harmonic mean of 20.5."]}, "run_times": {"this_property": ["r²SCAN single point with band energies (6 atoms, 288 k-points, bands at 90 k-points): 17 s on 4 vCPUs (AMD EPYC).", "r²SCAN single point with band energies, 4 runs (6 atoms, 288 k-points): from 10 s (bands at 564 k-points) to 13 s (bands at 320 k-points) on 16 vCPUs (AMD EPYC), summing to 47 s.", "BoltzTraP2, band interpolation and Boltzmann transport, 3 runs (6 atoms): from 10 s (4 bands, 90 irreducible k-points) to 12 s (5 bands, 224 irreducible k-points) on 4 vCPUs (AMD EPYC), summing to 32 s.", "Together these used 16 vCPU-minutes."]}}